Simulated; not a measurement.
{"formula": "NaPt3O6", "space_group": "Cmmm", "property": "relaxed structure and formation energy", "method": {"name": "r²SCAN", "program": "our DFT code", "known_error": "On oxides and halides in our tests, it missed measured formation enthalpies by 0.07 eV per atom and volumes by 1% on average. Its competing phases and elements may have used any of our builds. Put on one zero, their energies agreed within 0.13 meV per atom in nine of ten, but about one magnetic run in fifty ended in another state."}, "notes": ["A learned potential took the relaxation's first steps, and DFT finished it. No distortion of lower symmetry was looked for, except any that an order of spins or orbitals brings, so the crystal may be unstable against one.", "The values with spin–orbit coupling rest on a further run, with no atom moved and the spins started along c. All the others leave it out. In our tests on six compounds, our DFT code and VASP differed by 0.01 eV per atom on average in the coupling's effect on the formation energy.", "The hull is built from a list of measured and predicted phases of these elements, in the same method. Most of those were relaxed by a learned potential and then loosely by DFT, which in a few left the potential's cell as it was.", "In our tests the cohesive energies of 22 transition metals missed by 0.4 eV per atom on average, and a compound carries its elements' errors in proportion.", "The states at the Fermi level are averaged over about 0.1 eV.", "A label such as Pt1 counts that element's sites, in the structure's order.", "The formation energy is relative to bcc Na, fcc Pt and O₂ molecules.", "Our list of phases has no other structure of this formula, so none was compared.", "Without a U, r²SCAN can turn an insulating oxide or halide with moments into a metal.", "r²SCAN can give a metal moments that are too large, or that the real one lacks, and can choose the wrong order."], "caution": "Some of these results are doubtful; see the notes after them.", "structure": {"cell": {"a": 7.182, "b": 10.345, "c": 3.112}, "sites": [["Na", "2a", 0, 0, 0], ["Pt", "2b", 0.5, 0, 0], ["Pt", "4f", 0.25, 0.25, 0.5], ["O", "4j", 0, 0.172, 0.5], ["O", "8p", 0.2048, 0.3708, 0]], "relaxed_in": "r²SCAN", "before_relaxation": {"source": "a calculated one, made by putting other elements into a structure from the Materials Project or the Crystallography Open Database and relaxing it with the learned potential PET-OMat", "space_group": "Cmmm", "cell": {"a": 7.242, "b": 10.424, "c": 3.171}, "sites": [["Na", "2a", 0, 0, 0], ["Pt", "2b", 0.5, 0, 0], ["Pt", "4f", 0.25, 0.25, 0.5], ["O", "4j", 0, 0.1715, 0.5], ["O", "8p", 0.2036, 0.3705, 0]]}}, "values": {"formation_energy_eV_per_atom": -0.862, "energy_above_hull_meV_per_atom": 0, "cohesive_energy_eV_per_atom": 4.38, "band_gap_eV": 0.0, "states_at_fermi_level_per_eV_per_atom": 0.16, "unenhanced_sommerfeld_coefficient_mJ_per_K2_per_mol_of_atoms": 0.37, "density_g_per_cm3": 10.12, "volume_Å3_per_atom": 11.56, "magnetic_order": "ferromagnetic", "kind_of_order_is_decided_in_this_method": false, "net_moment_μB_per_formula_unit": 0.62, "formation_energy_with_spin_orbit_eV_per_atom": -0.88, "band_gap_with_spin_orbit_eV": 0.0, "states_at_fermi_level_with_spin_orbit_per_eV_per_atom": 0.21, "dimensions_of_bonding": 3, "is_polar": false, "nearest_neighbours_Å": {"Pt–O": 1.97, "Na–O": 2.36}, "neighbours": {"Na": "8 O (4 at 2.36 and 4 at 2.51 Å)", "Pt1": "4 O at 1.99 Å [PtO₄ square, angles 85 to 95°]", "Pt2": "6 O (2 at 1.97 and 4 at 2.02 Å) [PtO₆ octahedron, angles 79 to 101°]", "O1": "2 Pt at 1.97 Å (132° apart) and 2 Na at 2.36 Å", "O2": "3 Pt (1 at 1.99 and 2 at 2.02 Å) and 1 Na at 2.51 Å"}, "shortest_distances_of_other_pairs_Å": {"Na–Na": 3.11, "Pt–Pt": 3.11, "Na–Pt": 3.51}, "lowest_mixture_of_other_formulas": [{"formula": "PtO2", "space_group": "Pnnm", "share_of_atoms": 0.6, "formation_energy_eV_per_atom": -0.625, "structure_is_from": "the Materials Project"}, {"formula": "Na2PtO3", "space_group": "Fddd", "share_of_atoms": 0.24, "formation_energy_eV_per_atom": -1.335, "structure_is_from": "the Materials Project"}, {"formula": "NaPt3O4", "space_group": "Pm-3n", "share_of_atoms": 0.16, "formation_energy_eV_per_atom": -0.91, "structure_is_from": "the Materials Project"}], "energy_above_that_mixture_meV_per_atom": -21}, "notes_on_the_results": {"notes": ["Through its 8 O, Na shares edges with 2 Na and 10 Pt. Through its 4 O, Pt1 shares edges with 2 Na, and corners with 8 Pt (Pt–O–Pt 122°). Through its 6 O, Pt2 shares edges with 4 Na and 2 Pt, and corners with 6 Pt (Pt–O–Pt 122 to 132°).", "The relaxed crystal is itself among the listed phases, one from Alexandria.", "The magnetic order is undecided, since the lowest states are too close to rank with confidence.", "Its electrons could fill whole bands, but these overlap the next by at least 0.73 eV."]}, "run_times": {"relaxation_and_ground_state": ["The learned potential PET-MAD, first guess at the structure, which DFT may not use (10 atoms): 14 s on 4 vCPUs (AMD EPYC).", "Our DFT code, r²SCAN single point, 13 runs: from 7 s to 65 s (both of those: 10 atoms, 150 k-points, spin-polarised, light settings) on 4 vCPUs, summing to 5.5 min.", "Our DFT code, r²SCAN single point (20 atoms, 384 k-points, spin-polarised): 4 s on one H100 GPU.", "Our DFT code, r²SCAN relaxation (10 atoms, 360 k-points, spin-polarised, 5 steps): 32 s on 4 vCPUs (Intel Xeon 6975P-C).", "Our DFT code, r²SCAN relaxation (20 atoms, 384 k-points, spin-polarised, 7 steps): 90 s on 16 vCPUs (AMD EPYC).", "Our DFT code, r²SCAN single point with band energies (10 atoms, 768 k-points, bands at 322 k-points, spin-polarised): 26 s on 16 vCPUs (Intel Xeon).", "Our DFT code, r²SCAN single point with density of states (10 atoms, 150 k-points, 1,200-point k-mesh for the density of states, spin-polarised): 9 s on 16 vCPUs (AMD EPYC).", "Our DFT code, r²SCAN+SOC single point with density of states (10 atoms, 150 k-points, 1,200-point k-mesh for the density of states): 17 s on 16 vCPUs (AMD EPYC).", "Together these used 63 vCPU-minutes and 4 s of an H100."]}}